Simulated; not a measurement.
{"formula": "EuY3(PO4)4", "space_group": "Cm", "property": "effective masses", "method": {"name": "r²SCAN without spin–orbit coupling or phonons, as the bare bands' conductivity masses, averaged over each edge's carriers at 300 K", "program": "The DFT code and BoltzTraP2 26.3.1"}, "notes": ["A carrier's mass is the harmonic mean over directions.", "The distance to the next band is the least at one k-point, among the states within 0.1 eV of the edge.", "The masses are averaged over magnetic domains.", "Spin–orbit coupling on its heavy atoms can change the masses markedly.", "The moments are held in their order, which a real crystal may have lost at 300 K. Another order, even of nearly the same energy, can halve or double a heavy mass.", "Values are capped at 50 mₑ. A heavier mass is only rough, and the interpolation's noise can make it far too light.", "The calculated cell is nearly 4 copies of a smaller one. That folds the bands, so the next band can be the same one, brought from another wavevector.", "The remaining notes are on the crystal's structure and ground state.", "r²SCAN puts Eu's filled 4f levels too high, which narrows the gap of a compound of divalent Eu or closes it, and its volume can be 5% too small. It also binds trivalent Eu too weakly, by about 0.6 eV for each Eu atom beyond its usual error, in our test against measurement.", "Beside the open 4f shell of trivalent Ce, Eu or Yb, the gap in r²SCAN usually opens at the 4f levels, and was 4 to 8 times too narrow in our tests on five oxides.", "r²SCAN can choose the wrong magnetic order, or give one to a crystal that really has none."], "caution": "Some of these results are doubtful; see the notes after them.", "structure": {"cell": {"a": 9.204, "b": 6.937, "c": 9.204, "beta": 97.84}, "sites": [["Eu", "2a", 0, 0, -0.0009], ["Y", "2a", 0.1255, 0, 0.6238], ["Y", "2a", 0.5004, 0, 0.4996], ["Y", "2a", 0.6256, 0, 0.1256], ["P", "2a", 0.2522, 0, 0.2511], ["P", "2a", 0.3767, 0, 0.8728], ["P", "2a", 0.7485, 0, 0.748], ["P", "2a", 0.8743, 0, 0.3765], ["O", "2a", 0.2104, 0, 0.8792], ["O", "2a", 0.2441, 0, 0.4174], ["O", "2a", 0.3842, 0, 0.7066], ["O", "2a", 0.4187, 0, 0.2434], ["O", "2a", 0.708, 0, 0.384], ["O", "2a", 0.7399, 0, 0.9142], ["O", "2a", 0.8809, 0, 0.2101], ["O", "2a", 0.9146, 0, 0.7391], ["O", "4b", 0.1694, 0.3256, 0.6689], ["O", "4b", 0.1739, 0.1751, 0.1727], ["O", "4b", 0.4559, 0.1726, 0.9536], ["O", "4b", 0.4545, 0.3261, 0.4552]], "relaxed_in": "r²SCAN", "starting_structure": "a guess, made by putting other elements into another crystal's structure, and relaxing or resizing it with learned potentials"}, "values": {"electron_mass_mₑ": "over 50", "electron_masses_by_direction_mₑ": {"at 2° from a": "over 50", "along b": "over 50", "at 2° from the normal to the ab plane": "over 50"}, "electron_density_of_states_mass_mₑ": 20, "effective_density_of_conduction_states_at_300_K_per_cm3": 2.3e+21, "distance_to_the_next_conduction_band_of_its_spin_eV": 3.74, "hole_mass_mₑ": 39, "hole_masses_by_direction_mₑ": {"along b": 23, "at 17° from [10−1]": "over 50", "at 17° from [101]": "over 50"}, "hole_density_of_states_mass_mₑ": 17, "effective_density_of_valence_states_at_300_K_per_cm3": 1.7e+21, "distance_to_the_next_valence_band_of_its_spin_eV": 0.0}, "ground_state": {"method": "r²SCAN", "program": "dft", "energy_above_hull_meV_per_atom": 3, "magnetic_order": "antiferromagnetic"}, "notes_on_the_results": {"notes": ["Electrons: 230 mₑ at 2° from a, 390 along b and 470 at 2° from the normal to the ab plane, with a harmonic mean of 340. Their density-of-states mass, with all bands and valleys, is 20.3 mₑ. At the edge's own wavevector, the next band of its spin lies 3.76 eV higher. Among the states within 0.1 eV of the edge, that vertical distance falls to about 3.74 eV.", "Holes: 22.7 mₑ along b, 53 at 17° from [10−1] and 76 at 17° from [101], with a harmonic mean of 39.3. Their density-of-states mass, with all bands and valleys, is 16.9 mₑ. At the edge's own wavevector, the next band of its spin lies 0.06 eV lower. Among the states within 0.1 eV of the edge, that vertical distance falls to zero.", "The gap of these bands, 0.76 eV, is well under HSE06's, 3.55, so their edges may be other states than the real ones, or have other shapes.", "The remaining notes are on the crystal's structure and ground state.", "Its Eu has a moment of about 6 μB, which marks it as trivalent, or nearly so. The real trivalent ion has no moment in its ground state, since its orbital moment, which is left out here, cancels its spin. r²SCAN also puts its one empty majority-spin 4f level at or just above the Fermi level, which closes any real gap or makes it far too narrow.", "In its magnetic order, a distortion shifts atoms by up to 0.02 Å, which is averaged out in the structure that is given."], "on_the_method": {"known_error": "We have no test on magnets or on bands as narrow as its electrons' and holes', whose masses depend strongly on the functional, and whose real carriers often hop as small polarons."}}, "run_times": {"this_property": ["r²SCAN single point with band energies, 7 runs (48 atoms, 64 k-points, spin-polarised): from 1.7 min (bands at 53 k-points) to 13 min (bands at 160 k-points) on 16 vCPUs, summing to 37 min.", "BoltzTraP2, band interpolation and Boltzmann transport (48 atoms, 26 bands, 227 irreducible k-points): 4 s on 4 vCPUs (AMD EPYC).", "Together these used 9.8 vCPU-hours."]}}